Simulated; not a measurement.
{"formula": "K2MgZrMo4O16", "space_group": "C2/m", "property": "relaxed structure and formation energy", "method": {"name": "r²SCAN", "program": "dft", "known_error": "On oxides and halides in our tests, it missed measured formation enthalpies by 0.07 eV per atom and volumes by 1% on average. Its competing phases and elements may have used any of our builds. Put on one zero, their energies agreed within 0.13 meV per atom in nine of ten, but about one magnetic run in fifty ended in another state."}, "notes": ["A learned potential took the relaxation's first steps, and DFT finished it. No distortion of lower symmetry was looked for, except any that an order of spins or orbitals brings, so the crystal may be unstable against one.", "The hull is built from a list of measured and predicted phases of these elements, in the same method. Most of those were relaxed by a learned potential and then loosely by DFT, which in a few left the potential's cell as it was.", "In our tests the cohesive energies of 22 transition metals missed by 0.4 eV per atom on average, and a compound carries its elements' errors in proportion.", "A label such as Mo1 counts that element's sites, in the structure's order.", "Our list of phases has no other structure of this formula, so none was compared.", "The relaxed crystal is itself among the listed phases, one from the Materials Project.", "In a wide-gap oxide of Ti, V, Nb, Ta, Mo or W, the gap in r²SCAN is typically 0 to 15% below the measured edge of absorption, by our tests."], "caution": "Some of these results are doubtful; see the notes after them.", "structure": {"cell": {"a": 17.466, "b": 5.783, "c": 10.024, "beta": 125.11}, "sites": [["K", "4i", 0.2438, 0, 0.2563], ["Mg", "2a", 0, 0, 0], ["Zr", "2d", 0, 0.5, 0.5], ["Mo", "4i", 0.1299, 0, 0.8015], ["Mo", "4i", 0.3748, 0, 0.7129], ["O", "4i", 0.0891, 0, 0.9241], ["O", "4i", 0.2499, 0, 0.9254], ["O", "4i", 0.2538, 0, 0.5954], ["O", "4i", 0.4133, 0, 0.5774], ["O", "8j", 0.0857, 0.2489, 0.1669], ["O", "8j", 0.0893, 0.2538, 0.6732]], "relaxed_in": "r²SCAN", "before_relaxation": {"source": "a calculated one from the Materials Project", "space_group": "C2/m", "cell": {"a": 17.899, "b": 5.879, "c": 10.192, "beta": 124.59}, "sites": [["K", "4i", 0.2421, 0, 0.2507], ["Mg", "2a", 0, 0, 0], ["Zr", "2d", 0, 0.5, 0.5], ["Mo", "4i", 0.1264, 0, 0.7974], ["Mo", "4i", 0.3767, 0, 0.7149], ["O", "4i", 0.0873, 0, 0.9228], ["O", "4i", 0.2448, 0, 0.9178], ["O", "4i", 0.2575, 0, 0.5977], ["O", "4i", 0.4154, 0, 0.5794], ["O", "8j", 0.0854, 0.2483, 0.1655], ["O", "8j", 0.0869, 0.2549, 0.6711]]}}, "values": {"formation_energy_eV_per_atom": -2.473, "energy_above_hull_meV_per_atom": 1, "cohesive_energy_eV_per_atom": 5.68, "band_gap_eV": 3.59, "density_g_per_cm3": 3.34, "volume_Å3_per_atom": 17.26, "magnetic_order": "none", "dimensions_of_bonding": 3, "is_polar": false, "nearest_neighbours_Å": {"Mo–O": 1.71, "Mg–O": 2.06, "Zr–O": 2.06, "K–O": 2.77}, "neighbours": {"K": "12 O at 2.77 to 3.45 Å", "Mg": "6 O (4 at 2.06 and 2 at 2.09 Å) [MgO₆ octahedron]", "Zr": "6 O (2 at 2.06 and 4 at 2.09 Å) [ZrO₆ octahedron, angles 86 to 94°]", "Mo1 and Mo2": "4 O at 1.71 to 1.83 Å [MoO₄ tetrahedron]", "O1 and O5": "1 Mo at 1.74 to 1.76 Å, 1 Mg at 2.06 to 2.09 Å and 1 K at 2.77 to 2.84 Å", "O2 and O3": "1 Mo at 1.71 to 1.73 Å and 3 K at 3.24 to 3.45 Å", "O4 and O6": "1 Mo at 1.81 to 1.83 Å, 1 Zr at 2.06 to 2.09 Å (Mo–O–Zr 161°) and 1 K at 2.86 to 2.94 Å"}, "shortest_distances_of_other_pairs_Å": {"K–Mg": 3.49, "K–Zr": 3.66, "K–Mo": 3.67, "Mg–Mo": 3.77, "Zr–Mo": 3.83}, "lowest_mixture_of_other_formulas": [{"formula": "K2ZrMo3O12", "space_group": "C2/c", "share_of_atoms": 0.75, "formation_energy_eV_per_atom": -2.469, "structure_is_by_analogy": true}, {"formula": "MgMoO4", "space_group": "C2/m", "share_of_atoms": 0.25, "formation_energy_eV_per_atom": -2.492, "structure_is_from": "the Materials Project"}], "energy_above_that_mixture_meV_per_atom": 1}, "notes_on_the_results": {"notes": ["Through its 6 O, Mg shares corners with 6 Mo. Through its 6 O, Zr shares corners with 6 Mo. Through its 4 O, Mo1 shares corners with 1 Mg and 2 Zr. Through its 4 O, Mo2 shares corners with 2 Mg and 1 Zr. That count leaves out K.", "The formation energy is relative to bcc K, hcp Mg, ω-Zr (lower in r²SCAN than its usual form), bcc Mo and O₂ molecules.", "No moments survive from a start with parallel spins.", "Whether the band gap is direct is left open, since the calculated cell is nearly 2 copies of a smaller one, whose bands it folds together."]}, "run_times": {"relaxation_and_ground_state": ["The learned potential PET-MAD, first guess at the structure, which DFT may not use (24 atoms): 18 s on 4 vCPUs (AMD EPYC).", "r²SCAN single point (24 atoms, 24 k-points, spin-polarised): 45 s on 4 vCPUs (Intel Xeon).", "r²SCAN single point (24 atoms, 108 k-points): 17 s on 16 vCPUs (Intel Xeon).", "r²SCAN relaxation (24 atoms, 24 k-points, 7 steps): 28 s on 16 vCPUs (Intel Xeon).", "r²SCAN single point with band energies, 2 runs (24 atoms, 24 k-points): 11 s (bands at 20 k-points) and 28 s (bands at 75 k-points) on 16 vCPUs (Intel Xeon).", "Together these used 27 vCPU-minutes."]}}